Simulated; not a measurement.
{"formula": "PbCd(CO3)2", "space_group": "R-3", "property": "Bader charges", "method": {"name": "r²SCAN, with Bader's analysis of the density", "program": "our DFT code", "known_error": "In our tests on over 100 crystals, our DFT code's and VASP's mean charges of an element differed by 0.01 e in the median, and by about 0.3 e at most, in perchlorates, where our DFT code's match a calculation with all the electrons."}, "notes": ["A Bader charge is not an oxidation state: in a salt it's usually smaller, and in an alloy it also counts how the atoms share the space.", "Our own script averages the atoms' charges, and gives any maximum of the density on a bond between two like atoms of a non-metal or metalloid to those atoms.", "The values leave out spin–orbit coupling.", "The remaining notes are on the crystal's structure and ground state.", "The gap in r²SCAN is typically 20 to 30% too narrow, by our tests.", "With spin–orbit coupling a gap in r²SCAN is usually too narrow, so it needn't be nearer the real one than the gap without."], "values": {"mean_charges_e": {"Pb": 1.54, "Cd": 1.46, "C": 2.36, "O": -1.29}, "mean_basin_volumes_Å3": {"Pb": 21.7, "Cd": 14.3, "C": 3.4, "O": 14.6}}, "structure": {"cell": {"a": 5.103, "c": 17.366}, "sites": [["Pb", "3a", 0, 0, 0], ["Cd", "3b", 0, 0, 0.5], ["C", "6c", 0, 0, 0.2436], ["O", "18f", 0.031, 0.2663, 0.2447]], "relaxed_in": "r²SCAN", "starting_structure": "a calculated one, made by putting other elements into a structure from the Materials Project or the Crystallography Open Database and relaxing it with the learned potential PET-OMat"}, "ground_state": {"method": "r²SCAN", "program": "our DFT code", "energy_above_hull_meV_per_atom": 17, "magnetic_order": "none"}, "run_times": {"this_property": ["Our DFT code, r²SCAN single point with Bader charges (10 atoms, 320 k-points): 21 s on 4 vCPUs (Intel Xeon)."]}}